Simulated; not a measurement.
{"formula": "TiNbMnRu", "space_group": "P4mm", "property": "Bader charges", "method": {"name": "r²SCAN, with Bader's analysis of the density", "program": "our DFT code", "known_error": "In our tests on over 100 crystals, our DFT code's and VASP's mean charges of an element differed by 0.01 e in the median, and by about 0.3 e at most, in perchlorates, where our DFT code's match a calculation with all the electrons."}, "notes": ["A Bader charge is not an oxidation state: in a salt it's usually smaller, and in an alloy it also counts how the atoms share the space.", "Our own script averages the atoms' charges, and gives any maximum of the density on a bond between two like atoms of a non-metal or metalloid to those atoms.", "Electrons between the atoms, as in an electride, count as an atom's unless the density has a maximum there."], "values": {"mean_charges_e": {"Ti": 1.34, "Nb": 0.91, "Mn": -0.87, "Ru": -1.39}, "mean_basin_volumes_Å3": {"Ti": 9.6, "Nb": 13.6, "Mn": 15.1, "Ru": 19.1}}, "structure": {"cell": {"a": 3.062, "c": 6.126}, "sites": [["Ti", "1a", 0, 0, 0], ["Nb", "1a", 0, 0, 0.4813], ["Mn", "1b", 0.5, 0.5, 0.241], ["Ru", "1b", 0.5, 0.5, 0.7477]], "relaxed_in": "r²SCAN", "starting_structure": "a calculated one from the Alexandria database"}, "ground_state": {"method": "r²SCAN", "program": "our DFT code", "energy_above_hull_meV_per_atom": 70, "magnetic_order": "none"}, "run_times": {"this_property": ["Our DFT code, r²SCAN single point with Bader charges (4 atoms, 3,584 k-points): 38 s on 4 vCPUs (AMD EPYC)."]}}